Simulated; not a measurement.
{"film": "amorphous In–Ga–Zn oxide (In:Ga:Zn = 4:1:1)", "defect": "one H in an oxygen vacancy", "method": "Plane-wave PAW DFT in VASP 6.6.1, with the potentials In_d, Ga_d_GW, Zn, O and H, at 450 eV, in a periodic amorphous cell of about 72 metal atoms, made self-consistent at the one k-point (¼, ¼, ¼). Each run begins with a rough one in PBEsol, which in a charged cell gives a BRMIX warning, as it starts from neutral atoms. Every run is a single point at a structure that r²SCAN relaxed in our DFT code, in a cell that a learned potential had quenched. A defect's structure is a minimum from a search about one site. It needn't be the lowest there, nor its charge the stable one. The cell has one defect for about 100 O, and a uniform background cancels any charge. Its O are matched to the perfect film's by the least movement, which also names any vacant site, and a distance from the defect is from the nearest of that site and its H. r²SCAN and LAK are meta-GGAs, and HSE06 is a screened hybrid. A quadrupole coupling, as NMR sees it, is C_Q = eQV_zz/h, where V_zz is the largest principal value in size of the electric field gradient at the nucleus, with the atoms at rest and no spin. η is that tensor's asymmetry, from 0 to 1, and near 1 the sign of C_Q means little. Q is 2.85783 for ²H, −25.58 for ¹⁷O, 772 for ¹¹⁵In, 107 for ⁷¹Ga and 122 for ⁶⁷Zn, in mb (Pyykkö, Mol. Phys. 116, 1328, 2018), the last good to 8%. The cores are frozen, so their polarisation is left out. The atoms described are any H, any hydroxyl's O, the nearest metal to any H on metal and, where electrons are trapped, the nearby metal or pair of metals whose spheres gain most s electrons in r²SCAN. Beside an H, those must also match the metals that hold the electrons in our DFT code. If that leaves no O or no metal, the most changed one is added, which is that within 4 Å whose 1s level the defect moves most, up or down. In, Ga and Zn count as bonded to O within 2.65, 2.35 and 2.5 Å, and to H within 2.45, 2.2 and 2.25, and H to O within 1.3.", "film's_making": "The film is modelled by 7 cubic, periodic and stoichiometric cells of 174 atoms, with no surface and no hydrogen of their own. A learned potential cooled each from a melt, at 10 K/ps from 1,900 to 700 K, at no pressure. 1 more of this film's cells was dropped for beginning to crystallise. r²SCAN relaxed the cells to zero pressure, though a cube keeps a shear stress of about 1 GPa, and aged them: it put a vacancy (neutral, and +2) or a proton at each O, or a hydride beside each metal atom, relaxed, undid that and relaxed again, and kept any form that was over 0.04 eV lower with no O–O or metal–metal bond. A wider search can still find lower ones. A sputtered or ALD film isn't made so, and its structure may differ.", "known_errors": "Against PySCF's r²SCAN with all electrons in 11 small molecules, the gradients at In, Ga and Zn were on average 10 to 12% too small with the usual potentials, and 2 to 4% with semicore ones, which free the next s and p shells. With either they were about 4% too small at O, and 3% too large at H. In four cells of amorphous InGaZnO₄, semicore potentials raised In's by 10%, Ga's by 9% and Zn's by 4%. No value here is corrected for that. In five defects' cells with the usual potentials, a cutoff of 600 eV or four k-points moved an element's in r²SCAN by under 1% on average. No larger cell was tried, and no second code has repeated a film.", "lab_check": "Against seven measured couplings of Zn, Ga and O in crystalline oxides and hydroxides, r²SCAN's median miss was 20%, which misses our bar of 15%, LAK's 20% and HSE06's 18%. r²SCAN's were 20 to 26% too small at three Ga, 43% at the one Zn, and up to 17% too large at three O. With semicore potentials, which we tried afterwards, its median miss was 18%. We found none at In or H, or in a film.", "series": "Quadrupole couplings: single H atoms in oxygen vacancies in amorphous In–Ga–Zn oxide (In:Ga:Zn = 4:1:1)", "cell": {"name": "cell 5, site 103", "atoms_with_no_defect": "In48 Ga12 Zn12 O102", "side_Å": 13.17, "film's_density_g/cm³": 6.37}, "charge": "−1", "hydrogen_is": "H on metal", "metals_about_the_vacant_site_in_the_perfect_film": "In3", "atoms_within_4_Å_of_the_defect_or_described_below,_by_their_numbers_in_this_cell,_xyz_in_Å": "the vacant site: 0.27 -0.10 0.00; H 173: 0.00 0.00 0.00; In 22: -1.19 -1.00 1.27; In 47: 0.74 1.81 -0.49; In 1: 0.48 -1.90 -1.41; O 92: 2.17 1.49 0.95; O 111: 2.48 -0.99 -1.22; O 158: -1.08 -0.95 -2.42; O 165: -2.80 0.12 0.22; O 100: -0.89 -2.73 0.03; O 93: -0.81 1.88 -2.03; O 140: 0.36 -1.81 2.49; In 29: 3.24 -0.39 0.71; In 5: -2.42 0.56 -1.82; O 102: -1.59 0.67 2.57; O 120: -0.66 3.13 0.45; O 87: 1.89 2.01 -2.26; O 160: 1.79 -3.24 -0.18; In 45: -2.35 2.24 1.33; Zn 71: 2.77 0.16 -2.67; In 0: 0.65 -3.62 1.42; Ga 52: 3.51 -1.58 3.21", "about_this_form": ["Its H is bonded as at charge +1, and metals nearby trap the two further electrons. Except in Ga-rich films with no In, such forms nearly always lie over their site's form at +1 in HSE06, even with the Fermi level at the conduction edge.", "The film doesn't go back once this defect is undone, so its changes include a lasting rearrangement."], "nuclei": [{"nucleus": "²H of atom 173", "is": "an H on metal", "neighbours_(and_how_many_O_each_metal_has)": "In at 2.01 Å (5 O), In at 2.02 Å (4 O), In at 2.41 Å (5 O); nearest O at 2.80 and 2.81 Å", "C_Q_MHz": {"r²SCAN": 0.041, "LAK": 0.042, "HSE06": 0.042}, "η": {"r²SCAN": 0.41, "LAK": 0.41, "HSE06": 0.43}}, {"nucleus": "¹⁷O of atom 160", "is": "the most changed O within 4 Å", "neighbours_(and_how_many_O_each_metal_has)": "In at 2.01 Å (5 O), In at 2.05 Å (6 O), In at 2.24 Å (5 O)", "from_the_defect_Å": 3.49, "in_the_perfect_film": "Ga at 1.94 Å (5 O), In at 2.11 Å (5 O), In at 2.13 Å (5 O)", "moved_from_there_Å": 2.19, "in_the_perfect_film_in_r²SCAN": {"C_Q_MHz": 5.85, "η": 0.42}, "C_Q_MHz": {"r²SCAN": -5.44, "LAK": -4.99, "HSE06": -5.75}, "η": {"r²SCAN": 0.71, "LAK": 0.73, "HSE06": 0.72}}, {"nucleus": "¹¹⁵In of atom 22", "is": "the nearest metal to an H on metal", "neighbours": "O at 2.13, 2.15, 2.16, 2.16 and 2.22 Å; H at 2.01 Å; nearest metal In at 3.19 Å", "from_the_defect_Å": 2.01, "in_the_perfect_film": "O at 2.11, 2.16, 2.17, 2.17, 2.23 and 2.27 Å; nearest metal In at 3.19 Å", "moved_from_there_Å": 0.06, "in_the_perfect_film_in_r²SCAN": {"C_Q_MHz": 131, "η": 0.94}, "C_Q_MHz": {"r²SCAN": -89, "LAK": -88, "HSE06": -97}, "η": {"r²SCAN": 0.64, "LAK": 0.62, "HSE06": 0.64}}, {"nucleus": "¹¹⁵In of atom 29", "is": "a metal with a share of the trapped electrons", "neighbours": "O at 2.16, 2.18, 2.30 and 2.50 Å; nearest metal Ga at 2.78 Å", "from_the_defect_Å": 3.07, "in_the_perfect_film": "O at 2.09, 2.11, 2.12, 2.24 and 2.32 Å; nearest metal Ga at 3.04 Å", "moved_from_there_Å": 0.32, "s_electrons_gained_in_r²SCAN": 0.15, "in_the_perfect_film_in_r²SCAN": {"C_Q_MHz": -216, "η": 0.73}, "C_Q_MHz": {"r²SCAN": -283, "LAK": -295, "HSE06": -306}, "η": {"r²SCAN": 0.35, "LAK": 0.34, "HSE06": 0.36}}, {"nucleus": "⁷¹Ga of atom 52", "is": "a metal with a share of the trapped electrons", "neighbours": "O at 1.86, 1.91 and 1.96 Å; nearest metal In at 2.78 Å", "from_the_defect_Å": 4.8, "in_the_perfect_film": "O at 1.91, 1.93, 1.94, 1.97 and 2.09 Å; nearest metal In at 3.04 Å", "moved_from_there_Å": 0.3, "s_electrons_gained_in_r²SCAN": 0.13, "in_the_perfect_film_in_r²SCAN": {"C_Q_MHz": -13.1, "η": 0.51}, "C_Q_MHz": {"r²SCAN": 16.4, "LAK": 17.3, "HSE06": 16.9}, "η": {"r²SCAN": 0.61, "LAK": 0.74, "HSE06": 0.63}}], "other_atoms_within_4_Å": {"columns": "the atom (and its neighbours), its distance from the defect in Å, C_Q in MHz in the perfect film in r²SCAN, the same here in r²SCAN, LAK and HSE06, and η here in r²SCAN", "rows": ["In 47 (4 O and 1 H, was 5 O) 2.02 166 292 289 312 0.56", "In 1 (5 O and 1 H, was 5 O) 2.29 245 223 221 234 0.54", "O 92 (In2Zn) 2.66 6.16 6.20 5.67 6.46 0.18", "O 111 (In3Zn) 2.68 1.36 -2.07 -1.92 -2.09 0.72", "O 158 (In3) 2.81 2.98 4.67 4.28 4.95 0.45", "O 165 (In3Ga) 2.81 -3.15 -2.29 -2.22 2.34 0.93", "O 100 (In3Zn) 2.88 -2.19 -2.21 -2.05 -2.26 0.72", "O 93 (In4) 2.88 2.22 1.75 1.61 1.87 0.71", "O 140 (In3, was In4) 3.02 -3.11 4.69 4.38 4.96 0.53", "In 5 (5 O) 3.08 256 221 216 234 0.54", "O 102 (In4) 3.10 -1.33 1.50 1.35 1.63 0.47", "O 120 (In3Zn) 3.23 -2.72 -2.41 -2.35 -2.52 0.47", "O 87 (In3Zn) 3.49 -2.79 -3.16 -2.91 -3.36 0.91", "In 45 (6 O) 3.51 -220 -192 -193 -203 0.72", "Zn 71 (4 O) 3.67 23.2 26.8 27.3 27.3 0.68", "In 0 (5 O) 3.82 258 338 335 355 0.53"]}, "run_times": ["r²SCAN ground state, with core levels and field gradients, in VASP, 2 runs (174 atoms): 583 to 979 s each on 16 vCPUs (AMD EPYC, Intel Xeon).", "LAK ground state, with core levels and field gradients, in VASP (174 atoms): 1,163 s on 16 vCPUs (Intel Xeon).", "HSE06 ground state, with core levels and field gradients, in VASP (174 atoms): 3,165 s on 16 vCPUs (AMD EPYC)."]}